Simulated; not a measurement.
{"formula": "Y6ZnSe5", "space_group": "C2/m", "property": "band gap", "method": {"name": "HSE06, without phonons or spin–orbit coupling", "program": "dft", "known_error": "In our tests HSE06 closed several narrow gaps, of up to 0.3 eV, and an optical one of 0.75 eV. A zero can also be false where the real crystal has a lower symmetry."}, "notes": ["The calculation keeps the crystal's symmetry, so it could miss a gap that needs orbitals or charges to order, or atoms to pair."], "structure": {"cell": {"a": 7.099, "b": 12.286, "c": 7.097, "beta": 109.46}, "sites": [["Y", "4i", 0.2405, 0, 0.7571], ["Y", "8j", 0.2411, 0.1609, 0.2414], ["Zn", "2a", 0, 0, 0], ["Se", "2d", 0, 0.5, 0.5], ["Se", "4g", 0, 0.3343, 0], ["Se", "4h", 0, 0.1717, 0.5]], "relaxed_in": "r²SCAN", "starting_structure": "a calculated one from the Alexandria database"}, "values": {"band_gap_eV": 0.0}, "ground_state": {"method": "r²SCAN", "program": "dft", "energy_above_hull_meV_per_atom": 0, "band_gap_eV": 0.0, "magnetic_order": "none"}, "run_times": {"this_property": ["HSE06 single point with band energies (12 atoms, 63 k-points, bands at 11 k-points): 43 s on 16 vCPUs (AMD EPYC)."]}}